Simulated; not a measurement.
{"formula": "CaTi4O9", "space_group": "P4/n", "property": "large polarons", "method": {"name": "r²SCAN, by Fröhlich's model and Feynman's solution of it, from the band masses, the Born charges and the vibrations at Γ", "program": "dft", "known_error": "In our tests on six simple semiconductors and halides, the electrons' coupling lay within 20% of the value that follows from measurements in five (listed by Devreese, arXiv:cond-mat/0004497) and was half of it in CuCl (whose measured phonon we took from memory), and holes, edges of d or f bands and compounds of Pb, Bi or Po weren't tested."}, "notes": ["Masses are in electron masses, at the polar phonons' energy from each band edge, and α is the Fröhlich coupling. The model leaves out short-range forces, which can trap a carrier whatever its α.", "The remaining notes are on the crystal's structure and ground state.", "In a wide-gap oxide of Ti, V, Nb, Ta, Mo or W, the gap in r²SCAN is typically 0 to 15% below the measured edge of absorption, by our tests."], "caution": "The crystal's structure or ground state is in some doubt; see the notes after the results.", "values": {"electron_frohlich_coupling": 2.56, "electron_polaron_binding_meV": 211, "electron_polaron_mass_m_e": 2.9, "hole_frohlich_coupling": 4.45, "hole_polaron_binding_meV": 381, "hole_polaron_mass_m_e": 19, "mean_longitudinal_polar_phonon_meV": 81}, "structure": {"origin_choice": 2, "cell": {"a": 8.44, "c": 4.784}, "sites": [["Ca", "2c", 0.25, 0.25, 0.3318], ["Ti", "8g", 0.0384, 0.657, 0.1445], ["O", "2a", 0.25, 0.75, 0], ["O", "8g", -0.0028, 0.3235, 0.515], ["O", "8g", 0.0434, 0.1452, 0.0067]], "relaxed_in": "r²SCAN", "starting_structure": "a calculated one from the Materials Project"}, "ground_state": {"method": "r²SCAN", "program": "dft", "energy_above_hull_meV_per_atom": 114, "magnetic_order": "none"}, "notes_on_the_results": {"notes": ["ε∞ is 4.12 and ε₀ is 11.1, and 1/ε∞ − 1/ε₀, as a mean over directions, is 0.151. The longitudinal polar modes that screen most lie between 44 and 123 meV.", "Electrons, at Γ: the conductivity mass is 1.4, and α uses ⟨√m⟩² = 1.7. Summed over the polar modes, α is 2.56, and with a mean phonon of 79 meV the length √(ħ/2mω) is 5.3 Å. That is only a few atomic spacings, so the model's values are rough, and the carrier may well trap itself and hop. The polaron is bound by 211 meV, and its mass is 2.9. With the band's anisotropy, the coupling is taken to add to the polaron's mass as α = 3.48 would in a round band. By direction and band, the masses run from about 0.88 to 12 or more, so one mass stands for them only roughly. At 0.66 Å⁻¹ from this edge the band is still within 0.04 eV of it, where even the heaviest fitted mass would put it 0.13 eV away. So the band is flatter along that way than the model takes it to be, or has another valley there, and these carriers' values are rough.", "Holes, at Z: the conductivity mass is 5.3, and α uses ⟨√m⟩² = 5.0, over 2 bands. Summed over the polar modes, α is 4.45, and with a mean phonon of 80 meV the length √(ħ/2mω) is 3.1 Å. The polaron is bound by 381 meV, and its mass is 19. The bands' mixing, which is left out, would make the polaron heavier. By direction and band, the masses run from about 1.8 to 17 or more, so one mass stands for them only roughly. So heavy a carrier, with so short a length, may really be a small polaron, which this model doesn't describe. At 0.66 Å⁻¹ from this edge the band is still within 0.03 eV of it, where even the heaviest fitted mass would put it 0.10 eV away. So the band is flatter along that way than the model takes it to be, or has another valley there, and these carriers' values are rough.", "The remaining notes are on the crystal's structure and ground state.", "Another structure of this formula, one built by analogy in space group Pmmn, lies 83 meV per atom below the crystal."]}, "run_times": {"this_property": ["r²SCAN DFPT Γ-point phonons, permittivity and Born charges with their ground state (28 atoms, 24 k-points, further k-points of its own for the field's response): 31 s on 16 vCPUs (AMD EPYC).", "r²SCAN single point with band energies, 2 runs (28 atoms, 24 k-points, bands at 49 k-points): 9 to 10 s each on 16 vCPUs (AMD EPYC).", "r²SCAN single point with band energies, 3 runs (28 atoms, 24 k-points): from 16 s (bands at 4 k-points) to 21 s (bands at 10 k-points) on 4 vCPUs (Intel Xeon), summing to 58 s.", "Together these used 17 vCPU-minutes."]}}